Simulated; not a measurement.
{"formula": "Ca(OH)F", "space_group": "Pmn2_1", "property": "refractive index and optical absorption", "method": {"name": "r²SCAN by independent particles, moved to HSE06's gap, without excitons, local fields, phonons or spin–orbit coupling", "program": "dft", "known_error": "In our tests on 54 crystals with direct gaps over 1.2 eV, it missed the refractive index measured below the gap by 3% on average, while Abbe numbers were about a quarter too high, and absorption near the edge was often only half the measured."}, "notes": ["The onsets share the error of HSE06's gap. In our tests on 19 crystals other than halides to which it gave over 6 eV, HSE06 missed the measured gap, mostly an edge of absorption, by 0.65 eV on average, and was usually too narrow.", "The remaining notes are on the crystal's structure and ground state.", "The gap in r²SCAN is typically 20 to 30% too narrow, by our tests."], "structure": {"cell": {"a": 3.533, "b": 5.581, "c": 4.924}, "sites": [["Ca", "2a", 0, 0.2456, 0], ["O", "2a", 0, 0.8807, 0.2266], ["H", "2a", 0, 0.7798, 0.0661], ["F", "2a", 0, 0.5969, 0.7489]], "relaxed_in": "r²SCAN", "starting_structure": "a calculated one, made by putting other elements into a structure from the Materials Project or the Crystallography Open Database and relaxing it with the learned potential PET-OMat"}, "values": {"refractive_index_at_long_wavelengths": 1.51, "electronic_permittivity": 2.28, "refractive_index_at_589_nm": 1.52, "birefringence_at_long_wavelengths": 0.005, "birefringence_at_589_nm": 0.007, "abbe_number": 75, "onset_of_direct_absorption_at_1_per_μm_eV": 6.99, "onset_above_band_gap_eV": 0.05, "onset_of_direct_absorption_at_10_per_μm_eV": 8.7, "direct_absorption_at_589_nm_per_μm": 0, "efficiency_of_an_ideal_solar_cell_0.5_μm_thick_by_direct_absorption_percent": 0.0}, "ground_state": {"method": "r²SCAN", "program": "dft", "energy_above_hull_meV_per_atom": 17, "magnetic_order": "none"}, "notes_on_the_results": {"notes": ["Every transition is moved up by 1.18 eV, which makes the least direct gap 6.94 eV, as in HSE06. That is also its band gap.", "The transition across r²SCAN's least direct gap, at Γ, is allowed: its Kane energy 2|p|²/m is 1.71 eV, as a mean over polarisations (5.1 along a, 0.00 along b and 0.00 along c).", "Some polarisation reaches 1 per μm at 6.94 eV, and at 7.51 eV all of them do, a spread of 0.57 eV. By axis, it is first reached at 6.94 eV along a, 7.34 eV along b and 7.51 eV along c.", "Up to 14 eV, the mean ε₂, smoothed by 0.1 eV, has peaks of 2.9 at 9.9 eV and 3.9 at 12.4 eV."]}, "run_times": {"this_property": ["HSE06 single point with band energies (8 atoms, 54 k-points, bands at 6 k-points): 7 s on 16 vCPUs (AMD EPYC).", "r²SCAN single point with independent-particle optics (8 atoms, 180 k-points, 90-point k-mesh for the optics, 58 bands, k·p interpolation between the k-points): 44 s on 4 vCPUs (Intel Xeon).", "r²SCAN single point with independent-particle optics (8 atoms, 180 k-points, 1 k-point for the optics, 27 empty bands): 14 s on 4 vCPUs (Intel Xeon).", "Together these used 5.7 vCPU-minutes."]}}